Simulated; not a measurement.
{"formula": "La3ScSb5", "space_group": "P6_3/mcm", "property": "electric field gradients and quadrupole couplings", "method": {"name": "r²SCAN+rVV10", "program": "dft", "known_error": "In our tests on 74 crystals, 83 quadrupole couplings of various elements lay typically 10% from the measured ones, and within 25% four times in five, though small ones can be far off."}, "notes": ["The gradients are for atoms at rest. Vzz is the tensor's principal value of largest size. A coupling is the size of eQVzz/h, for the isotope's tabulated quadrupole moment Q (Stone, IAEA, INDC(NDS)-0833, 2021). A site's number counts its element's sites in the structure's order.", "Spin–orbit coupling is left out, which can move the gradients at and beside Sb. In our tests it moved some heavy elements' by next to nothing, and Bi's in Bi₂Se₃ by over half."], "caution": "Some of these results are doubtful; see the notes after them.", "values": {"sites": {"La": {"Vzz_1e21_V_per_m2": 2.25, "asymmetry": 0.01, "isotope": "139La", "quadrupole_coupling_size_MHz": 11.2, "highest_NQR_line_MHz": 2.4}, "Sc": {"Vzz_1e21_V_per_m2": -0.66, "asymmetry": 0.0, "isotope": "45Sc", "quadrupole_coupling_size_MHz": 3.48, "highest_NQR_line_MHz": 0.747}, "Sb1": {"Vzz_1e21_V_per_m2": 36.2, "asymmetry": 0.0, "Vzz_axis": "along c (towards a neighbouring Sb)", "isotope": "121Sb", "quadrupole_coupling_size_MHz": 476, "highest_NQR_line_MHz": 143}, "Sb2": {"Vzz_1e21_V_per_m2": 4.55, "asymmetry": 0.08, "Vzz_axis": "along c", "isotope": "121Sb", "quadrupole_coupling_size_MHz": 59.7, "highest_NQR_line_MHz": 17.9}}}, "structure": {"cell": {"a": 9.616, "c": 6.398}, "sites": [["La", "6g", 0.3818, 0, 0.25], ["Sc", "2b", 0, 0, 0], ["Sb", "4d", "1/3", "2/3", 0], ["Sb", "6g", 0.7432, 0, 0.25]], "relaxed_in": "r²SCAN+rVV10", "starting_structure": "a guess, made by putting other elements into another crystal's structure, and relaxing or resizing it with learned potentials"}, "ground_state": {"method": "r²SCAN+rVV10", "program": "dft", "energy_above_hull_meV_per_atom": 0, "magnetic_order": "none"}, "notes_on_the_results": {"notes": ["At Sb2, a coarser mesh of k-points changes the gradient by 7%.", "By Löwdin's projections, Sb1's p orbital along the axis of Vzz holds 0.96 electrons, and the two across it 1.30 each on average; Sb2's p orbital along the axis of Vzz holds 1.23 electrons, and the two across it 1.25 each on average. These counts move charge from anions to cations, so they compare only between sites with like neighbours, and to about 0.03 electron. In our tests such counts followed large changes of a gradient, but not always those of about 10%.", "At La and Sc, a coarser mesh of k-points may change the gradient by up to a quarter, or by 0.04 × 10²¹ V/m² where it is small."]}, "run_times": {"this_property": ["r²SCAN+rVV10 single point with electric field gradients, 2 runs (18 atoms): 9 s (200 k-points) and 53 s (490 k-points) on 16 vCPUs.", "r²SCAN+rVV10 single point (18 atoms, 216 k-points): 54 s on 16 vCPUs (Intel Xeon).", "Together these used 31 vCPU-minutes."]}}